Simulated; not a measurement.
{"formula": "NaLa2RuO6", "space_group": "P2_1/c", "property": "Mössbauer parameters", "of": {"nucleus": "99Ru"}, "method": {"name": "r²SCAN", "program": "dft", "known_error": "In our tests its isomer shifts missed 11 measured ones by 0.06 mm/s on average, of a range of 1.9."}, "notes": ["The parameters are for atoms at rest. Velocities are for the γ ray of 89.4 keV. The coupling is eQVzz, for the excited level's tabulated quadrupole moment Q of +231 mb (Stone, IAEA, INDC(NDS)-0833, 2021).", "The hyperfine field rests on the calculated magnetic order, leaves out its orbital and dipolar parts, which can be as large, and isn't given as a value. In our tests on two oxides, with parallel spins, it was 0.9 and 2.9 times the measured one.", "The isomer shift is against Ru metal, from the density at the nucleus by a straight line that is fitted to the measured shifts of 11 sites. Four of those are complex ions, which we calculated in salts of our own choice. We haven't compared this nucleus's calculated couplings with measured ones.", "The gradients are those of the magnetic state, whose order, uneven filling of the orbitals or slight distortion can give a site a gradient or an asymmetry that the structure's symmetry forbids.", "The gradient at Ru depends on how its open d shell is filled, which spin–orbit coupling, left out here, can change. In our tests on four salts of Fe with nearly degenerate d orbitals, the splittings were mostly 1.6 to 3 times too large.", "The remaining notes are on the crystal's structure and ground state.", "r²SCAN can choose the wrong magnetic order, or give one to a crystal that really has none."], "caution": "The crystal's structure or ground state is in some doubt; see the notes after the results.", "values": {"sites": {"Ru": {"isomer_shift_mm_per_s": 0.07, "quadrupole_coupling_mm_per_s": 0.1, "Vzz_1e21_V_per_m2": 1.28, "asymmetry": 0.78, "Vzz_axis": "towards a neighbouring O", "contact_hyperfine_field_T": null}}}, "structure": {"cell": {"a": 5.604, "b": 5.929, "c": 9.745, "beta": 124.61}, "sites": [["Na", "2a", 0, 0, 0], ["La", "4e", 0.2317, 0.0641, 0.7476], ["Ru", "2d", 0.5, 0, 0.5], ["O", "4e", 0.1657, 0.1759, 0.4518], ["O", "4e", 0.2692, 0.7221, 0.4393], ["O", "4e", 0.3748, 0.041, 0.2693]], "relaxed_in": "r²SCAN", "starting_structure": "a measured one from the Crystallography Open Database"}, "ground_state": {"method": "r²SCAN", "program": "dft", "energy_above_hull_meV_per_atom": 0, "magnetic_order": "antiferromagnetic"}, "notes_on_the_results": {"notes": ["At Ru the calculation gives a contact hyperfine field of size 49.3 T.", "By Löwdin's projections, Ru's d orbitals hold 5.96 electrons, and dxy + dx²−y² − (dxz + dyz)/2 − dz² is 0.00, with z along the axis of Vzz. These counts move charge from anions to cations, so they compare only between sites with like neighbours, and to about 0.03 electron. A positive imbalance makes Vzz more positive, but uneven p orbitals, which aren't counted, often outweigh it.", "The remaining notes are on the crystal's structure and ground state.", "Without a U, the gap in r²SCAN of a compound with moments on an open d shell can be several times too narrow.", "The ground state leaves out spin–orbit coupling, which is strong on Ru, and can change or remove the moments, and with them the order and any gap."]}, "run_times": {"this_property": ["r²SCAN single point with electric field gradients (20 atoms, 150 k-points, spin-polarised): 36 s on 16 vCPUs (AMD EPYC).", "r²SCAN single point (20 atoms, 150 k-points, spin-polarised): 56 s on 16 vCPUs (AMD EPYC).", "Together these used 25 vCPU-minutes."]}}